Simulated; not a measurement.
{"formula": "AgWSbO6", "space_group": "P-31c", "property": "effective masses", "method": {"name": "r²SCAN without spin–orbit coupling or phonons, as the bare bands' conductivity masses, averaged over each edge's carriers at 300 K", "program": "The DFT code and BoltzTraP2 26.3.1"}, "notes": ["A carrier's mass is the harmonic mean over directions.", "The distance to the next band is the least at one k-point, among the states within 0.1 eV of the edge.", "Spin–orbit coupling on its heavy atoms can change the masses markedly.", "The remaining notes are on the crystal's structure and ground state.", "r²SCAN puts Cu's and Ag's filled d levels too high, so such a compound's gap is typically 0.8 to 1.5 eV too narrow, and can close."], "caution": "Some of these results are doubtful; see the notes after them.", "values": {"electron_mass_mₑ": 0.68, "electron_masses_by_direction_mₑ": {"in the ab plane": 0.47, "along c": 7.1}, "electron_density_of_states_mass_mₑ": 1.1, "effective_density_of_conduction_states_at_300_K_per_cm3": 2.7e+19, "conduction_bottom_at": "Γ", "distance_to_the_next_conduction_band_eV": 0.0, "hole_mass_mₑ": 1.9, "hole_masses_by_direction_mₑ": {"in the ab plane": 2.1, "along c": 1.5}, "hole_density_of_states_mass_mₑ": 3.9, "effective_density_of_valence_states_at_300_K_per_cm3": 1.9e+20, "valence_top_at": "M", "distance_to_the_next_valence_band_eV": 0.11}, "structure": {"cell": {"a": 5.274, "c": 10.08}, "sites": [["Ag", "2b", 0, 0, 0], ["W", "2c", "1/3", "2/3", 0.25], ["Sb", "2d", "2/3", "1/3", 0.25], ["O", "12i", 0.0087, 0.3894, 0.1432]], "relaxed_in": "r²SCAN", "starting_structure": "a calculated one from the Alexandria database"}, "ground_state": {"method": "r²SCAN", "program": "dft", "energy_above_hull_meV_per_atom": 109, "magnetic_order": "none"}, "notes_on_the_results": {"notes": ["The gap of these bands, 0.82 eV, is well under HSE06's with spin–orbit coupling, 1.83, so their edges may be other states than the real ones, or have other shapes."], "on_the_method": {"known_error": "These bands' gap is far from HSE06's, which our tests don't cover, and a light band's mass can then be off by a factor of two or more."}}, "run_times": {"this_property": ["r²SCAN single point with band energies (18 atoms, 108 k-points, bands at 35 k-points): 20 s on 4 vCPUs (AMD EPYC).", "r²SCAN single point with band energies, 4 runs (18 atoms, 108 k-points): from 11 s (bands at 218 k-points) to 21 s (bands at 320 k-points) on 16 vCPUs (AMD EPYC), summing to 58 s.", "BoltzTraP2, band interpolation and Boltzmann transport (18 atoms, 6 bands, 456 irreducible k-points): 6 s on 4 vCPUs (AMD EPYC).", "Together these used 17 vCPU-minutes."]}}